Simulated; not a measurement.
{"material": "amorphous SiO₂/largely crystalline HfO₂ with an oxide layer of 50% Rb and 50% Sr, at 10.9×10¹⁴ cations/cm²", "family": "thinner and thicker dipole layers between amorphous silica and largely crystalline hafnia", "design": {"dopant": "Rb", "codopant": "Sr", "share": 50, "cations": 12}, "added_cations_1e14_per_cm2": {"Rb": 5.44, "Sr": 5.44}, "method": "Learned potentials made this structure. NEP89 quenched the two films, and PET-MAD relaxed them, and then, with every mass set to 25 u, melted the middle of the stack at 5000 K, held it at 3200 K for 4.5 ps, cooled it to 1400 K in 9 ps and then to 100 K, and relaxed it. r²SCAN at 500 eV (PAW, Γ point, dipole correction) then relaxed it for up to 12 steps, towards 0.12 eV/Å. Atoms tagged 0 stayed where the potentials put them, and those tagged 2 moved as one body. The undoped stacks' and crystalline oxides' values were calculated beforehand in the DFT code, with the same PAW files. A threshold shift is the vacuum step of a blank, which is the same stack with a layer of HfO₂, less this stack's. The blank's layer has as many cations as this one. What HSE06 adds to the blank is taken from a blank with eight. No cell was tested for whether bonds still join the silica to the hafnia.", "check_against_measurements": "At this dose the method failed its check. With La, Al and Y, mean shifts from the blank were 0.37 V off, where predicting no shift gives 0.29, though the three came out in the measured order. From the stack with no layer, which wasn't the check's zero, they were 0.20 V off. The measured values were interpolated or scaled from other doses, and the other elements and quantities are unchecked at this one. No measured shift was compared for Rb. Measured with Sr alone, in other stacks: the most negative of five caps of unknown dose (Kirsch et al., Applied Physics Letters, 2008), whose shifts were 0.25 to 0.6 V in size (Sivasubramani et al., VLSI Symposium 2007).", "limits": "There is no silicon channel, gate metal or fixed charge, and the layer was put at the interface by hand. The potentials have no explicit long-range electrostatics. PET-MAD's energies favour large dipoles more than r²SCAN's do, so it probably exaggerates differences between layers. The slab's free faces can set its gap. The melt's height is fixed by an assumed volume for each oxide, which the added thickness mostly repeats.", "note": "This is one small glass. Its step scatters from glass to glass by 0.6 to 1.2 V, depending on the layer, so only the mean of many is a prediction. A state's shares are as the DFT code divides it among the atoms, and another division would give other shares.", "zero_of_the_shifts": "The blank only adds HfO₂ to HfO₂, which should shift nothing, yet its vacuum step lies 0.41 ± 0.05 V from that of the stack with no layer, for an unknown cause. So the zero of these shifts is unsure by about that much, and those from the blank were mostly more negative than the measured ones.", "threshold_shift_of_all_cells_V": {"mean": -2.36, "standard_error": 0.113, "cells": 120, "mean_from_the_stack_with_no_layer": -1.944}, "r2SCAN": {"vacuum_step_hafnia_less_silica_eV": 0.802, "slab_gap_eV": 3.133, "highest_filled_state_shares": {"Si": 0.01, "O": 0.92, "Hf": 0.0, "Rb": 0.01, "Sr": 0.06}, "lowest_empty_state_shares": {"Si": 0.16, "O": 0.56, "Hf": 0.01, "Rb": 0.15, "Sr": 0.12}, "threshold_shift_V": -2.416, "largest_force_left_eV_per_angstrom": 0.441, "dopants": {"Rb": {"effective_coordination_number": 5.44, "oxygen_bond_angstrom": 2.854, "share_of_its_oxygens_on_Si": 0.84, "share_of_its_oxygens_on_Hf": 0.16}, "Sr": {"effective_coordination_number": 4.74, "oxygen_bond_angstrom": 2.482, "share_of_its_oxygens_on_Si": 0.57, "share_of_its_oxygens_on_Hf": 0.43}}, "Si_O_Si_bridges": 43, "oxygens_on_one_Si": 11, "O_O_bonds": 0}, "structure_from_the_learned_potentials": {"cell_angstrom": [10.5, 10.5, 31.0], "elements": "Si O Si O O Si Si O Si O O O O Si O Si O O O O Si O Si O O Si Si Si O O O O Si O O Si O O O Si O O O Si O Si O O O O O O O Si Si O O O O O O O Si Si Si O Si O O Si O O Hf Hf Hf Hf Hf O O O Hf Hf O Hf Hf O O O O O O Hf O O O O O O Hf Hf O Hf O O O O O O Hf O O O Hf O Hf O Hf Hf O O O O O Hf O Hf O O O O O Hf Hf O Hf Hf O O O O O O O O Rb Rb O O O O O Sr O Rb O O Sr O Rb Sr Rb Rb Sr Sr Sr", "tags": "111100101001000000000101111000010101001010100010101100110001111111110011222122222111221121121212111112121112121222121121221212121221122121112122111111111111111111111", "positions_angstrom": [[7.013, 4.725, 9.316], [5.606, 2.688, 12.228], [0.985, 2.088, 11.573], [10.185, 0.199, 15.11], [0.617, 8.298, 5.972], [5.634, 7.336, 8.653], [4.716, 3.323, 11.103], [6.863, 6.361, 9.102], [9.433, 0.734, 13.79], [8.092, 10.269, 8.049], [0.619, 5.64, 6.108], [4.816, 7.906, 9.91], [3.835, 1.949, 5.482], [0.667, 4.243, 6.938], [4.625, 6.351, 7.827], [8.202, 0.136, 6.454], [4.425, 3.103, 7.723], [7.179, 9.641, 5.642], [0.771, 4.534, 8.536], [8.822, 2.155, 8.683], [4.677, 1.736, 8.562], [5.687, 4.2, 10.019], [8.435, 2.931, 7.316], [2.388, 9.113, 10.168], [8.243, 4.555, 10.363], [2.774, 5.712, 11.727], [8.815, 9.556, 11.243], [1.352, 7.004, 6.568], [7.817, 1.752, 6.331], [5.42, 7.312, 5.48], [9.778, 3.491, 6.616], [10.272, 9.34, 10.499], [3.579, 0.453, 6.125], [0.078, 3.368, 10.98], [2.006, 3.444, 6.505], [3.751, 8.568, 10.986], [9.753, 10.49, 5.974], [1.272, 7.04, 8.202], [3.316, 7.245, 11.97], [5.799, 8.831, 6.047], [7.844, 8.368, 10.984], [2.869, 7.014, 6.02], [4.421, 9.627, 11.923], [7.788, 0.97, 9.097], [6.238, 1.427, 8.886], [0.658, 9.84, 6.47], [10.369, 6.027, 10.355], [2.009, 0.063, 5.915], [2.437, 5.668, 10.157], [0.725, 9.852, 8.079], [8.094, 0.47, 10.598], [8.907, 9.91, 12.845], [3.978, 0.544, 7.703], [3.627, 3.347, 6.328], [0.184, 5.45, 13.786], [1.117, 1.033, 10.257], [5.976, 8.555, 7.64], [4.214, 4.76, 5.729], [7.401, 4.099, 7.839], [1.647, 5.455, 12.884], [9.48, 5.141, 12.641], [4.094, 2.188, 10.032], [9.691, 4.689, 11.094], [1.107, 5.873, 9.33], [2.834, 7.399, 16.761], [4.003, 4.67, 11.885], [1.07, 10.006, 9.745], [0.028, 4.29, 14.905], [4.566, 9.791, 5.564], [4.319, 6.324, 6.224], [0.011, 1.404, 12.731], [2.352, 2.499, 12.206], [6.912, 4.412, 23.988], [9.499, 2.659, 25.086], [4.248, 9.661, 25.079], [2.857, 4.408, 20.301], [9.501, 9.658, 25.084], [8.352, 0.912, 25.512], [5.502, 6.16, 23.503], [2.781, 6.161, 23.699], [1.665, 4.412, 23.99], [5.485, 6.086, 21.337], [3.938, 2.743, 19.781], [0.067, 2.672, 21.301], [9.498, 6.158, 25.086], [5.543, 4.414, 25.463], [9.497, 7.726, 20.979], [4.137, 4.377, 21.826], [0.292, 7.914, 25.452], [1.419, 7.949, 21.867], [3.683, 7.745, 18.126], [1.665, 7.912, 23.982], [9.391, 0.881, 21.746], [8.351, 4.412, 25.514], [2.713, 5.76, 16.557], [0.292, 4.407, 25.46], [6.661, 2.534, 19.829], [1.374, 0.905, 21.661], [2.805, 7.994, 19.932], [2.684, 1.049, 19.898], [2.334, 0.869, 17.99], [6.914, 7.907, 23.984], [4.175, 7.809, 21.389], [2.778, 2.664, 23.702], [6.665, 0.919, 21.905], [1.432, 2.856, 19.879], [9.19, 2.454, 19.76], [0.254, 2.654, 23.504], [5.278, 2.651, 21.39], [8.033, 6.158, 23.692], [6.669, 7.955, 21.778], [5.499, 2.67, 23.503], [6.915, 0.912, 23.984], [2.778, 9.662, 23.691], [0.065, 9.642, 21.307], [5.541, 0.913, 25.451], [7.957, 0.921, 20.344], [5.205, 9.684, 21.381], [8.352, 7.904, 25.512], [1.58, 6.15, 19.839], [8.027, 2.663, 23.698], [3.102, 7.915, 25.509], [6.591, 9.823, 19.858], [4.249, 2.663, 25.089], [7.022, 6.138, 19.912], [1.662, 0.911, 23.985], [9.169, 9.879, 19.666], [3.102, 0.91, 25.51], [3.707, 7.951, 15.514], [0.25, 9.663, 23.499], [5.542, 7.912, 25.455], [7.822, 8.15, 19.833], [7.931, 4.174, 19.757], [3.101, 4.415, 25.52], [4.25, 6.162, 25.088], [0.268, 6.204, 21.404], [5.501, 9.657, 23.496], [9.528, 4.65, 20.952], [1.422, 4.426, 21.895], [6.707, 4.345, 21.778], [0.257, 6.157, 23.505], [1.328, 7.99, 16.989], [0.292, 0.907, 25.458], [8.024, 9.659, 23.702], [1.68, 8.987, 13.792], [6.697, 6.349, 12.214], [3.859, 9.788, 19.842], [4.317, 5.712, 19.696], [10.48, 6.836, 14.524], [7.743, 7.87, 17.926], [6.275, 5.42, 15.275], [0.377, 10.11, 17.572], [8.087, 1.569, 14.092], [1.894, 2.252, 14.966], [4.163, 0.964, 21.613], [1.349, 9.486, 19.79], [4.116, 5.765, 14.566], [8.152, 4.525, 17.84], [4.889, 10.153, 17.338], [6.262, 0.546, 12.508], [9.011, 7.75, 8.459], [8.326, 8.264, 15.243], [7.998, 3.778, 15.323], [0.28, 5.783, 16.948], [5.983, 6.152, 17.618]]}, "structure_after_r2SCAN": {"cell_angstrom": [10.5, 10.5, 31.0], "elements": "Si O Si O O Si Si O Si O O O O Si O Si O O O O Si O Si O O Si Si Si O O O O Si O O Si O O O Si O O O Si O Si O O O O O O O Si Si O O O O O O O Si Si Si O Si O O Si O O Hf Hf Hf Hf Hf O O O Hf Hf O Hf Hf O O O O O O Hf O O O O O O Hf Hf O Hf O O O O O O Hf O O O Hf O Hf O Hf Hf O O O O O Hf O Hf O O O O O Hf Hf O Hf Hf O O O O O O O O Rb Rb O O O O O Sr O Rb O O Sr O Rb Sr Rb Rb Sr Sr Sr", "tags": "111100101001000000000101111000010101001010100010101100110001111111110011222122222111221121121212111112121112121222121121221212121221122121112122111111111111111111111", "positions_angstrom": [[6.929, 4.686, 9.355], [5.146, 2.764, 12.483], [1.163, 2.285, 11.316], [10.544, 0.38, 14.919], [0.617, 8.298, 5.972], [5.634, 7.336, 8.653], [4.311, 3.317, 11.225], [6.863, 6.361, 9.102], [9.825, 0.834, 13.569], [8.092, 10.269, 8.049], [0.619, 5.64, 6.108], [4.903, 8.005, 9.889], [3.835, 1.949, 5.482], [0.667, 4.243, 6.938], [4.625, 6.351, 7.827], [8.202, 0.136, 6.454], [4.425, 3.103, 7.723], [7.179, 9.641, 5.642], [0.771, 4.534, 8.536], [8.822, 2.155, 8.683], [4.677, 1.736, 8.562], [5.653, 4.095, 10.096], [8.435, 2.931, 7.316], [2.555, 9.35, 9.991], [8.217, 4.549, 10.355], [2.853, 5.971, 11.644], [8.992, 9.588, 11.199], [1.352, 7.004, 6.568], [7.817, 1.752, 6.331], [5.42, 7.312, 5.48], [9.778, 3.491, 6.616], [10.422, 9.442, 10.42], [3.579, 0.453, 6.125], [0.078, 3.438, 10.886], [2.006, 3.444, 6.505], [3.847, 8.789, 10.88], [9.753, 10.49, 5.974], [1.272, 7.04, 8.202], [3.234, 7.539, 11.762], [5.799, 8.831, 6.047], [8.047, 8.368, 11.036], [2.869, 7.014, 6.02], [4.574, 9.841, 11.786], [7.788, 0.97, 9.097], [6.238, 1.427, 8.886], [0.658, 9.84, 6.47], [10.358, 6.057, 10.308], [2.009, 0.063, 5.915], [2.495, 5.71, 10.079], [0.725, 9.852, 8.079], [8.158, 0.467, 10.582], [9.345, 9.968, 12.728], [3.978, 0.544, 7.703], [3.627, 3.347, 6.328], [0.307, 5.542, 13.625], [1.242, 1.197, 10.065], [5.976, 8.555, 7.64], [4.214, 4.76, 5.729], [7.401, 4.099, 7.839], [1.636, 5.672, 12.64], [9.507, 5.143, 12.604], [4.112, 2.099, 10.025], [9.66, 4.742, 11.054], [1.124, 5.874, 9.326], [3.518, 7.032, 16.074], [4.113, 4.984, 11.849], [1.176, 10.133, 9.656], [0.438, 4.335, 14.667], [4.566, 9.791, 5.564], [4.319, 6.324, 6.224], [0.51, 1.512, 12.597], [2.586, 2.97, 11.674], [7.864, 4.332, 23.258], [10.451, 2.579, 24.356], [5.201, 9.581, 24.349], [3.708, 4.332, 19.515], [10.453, 9.578, 24.354], [9.304, 0.832, 24.782], [6.455, 6.08, 22.773], [3.733, 6.081, 22.969], [2.617, 4.332, 23.26], [6.331, 6.04, 20.666], [4.823, 2.672, 19.008], [0.978, 2.587, 20.593], [10.45, 6.078, 24.356], [6.495, 4.335, 24.733], [10.418, 7.634, 20.301], [5.053, 4.302, 21.016], [1.244, 7.834, 24.722], [2.368, 7.847, 21.135], [4.476, 7.626, 17.293], [2.617, 7.832, 23.252], [10.314, 0.807, 21.039], [9.303, 4.332, 24.784], [3.195, 5.432, 16.232], [1.244, 4.327, 24.73], [7.541, 2.438, 19.104], [2.302, 0.813, 20.92], [3.758, 7.849, 19.22], [3.579, 0.947, 19.167], [3.178, 0.761, 17.254], [7.866, 7.827, 23.254], [5.103, 7.777, 20.729], [3.73, 2.584, 22.972], [7.572, 0.83, 21.17], [2.31, 2.746, 19.141], [10.07, 2.396, 19.086], [1.206, 2.574, 22.774], [6.163, 2.569, 20.652], [8.985, 6.078, 22.962], [7.598, 7.907, 21.074], [6.451, 2.59, 22.773], [7.867, 0.832, 23.254], [3.73, 9.582, 22.961], [1.014, 9.558, 20.612], [6.493, 0.833, 24.721], [8.876, 0.837, 19.641], [6.134, 9.621, 20.652], [9.304, 7.825, 24.782], [2.389, 6.081, 19.094], [8.98, 2.583, 22.968], [4.054, 7.835, 24.779], [7.511, 9.723, 19.101], [5.201, 2.583, 24.359], [7.834, 6.083, 19.276], [2.615, 0.831, 23.255], [10.091, 9.785, 19.004], [4.054, 0.83, 24.78], [4.314, 7.213, 14.678], [1.203, 9.583, 22.769], [6.495, 7.832, 24.725], [8.754, 8.053, 19.202], [8.787, 4.099, 19.202], [4.053, 4.335, 24.79], [5.202, 6.082, 24.358], [1.183, 6.119, 20.71], [6.453, 9.577, 22.766], [10.432, 4.563, 20.313], [2.369, 4.342, 21.143], [7.613, 4.253, 21.06], [1.21, 6.077, 22.775], [2.124, 7.88, 16.242], [1.244, 0.827, 24.728], [8.977, 9.579, 22.972], [1.879, 8.82, 13.677], [6.543, 6.547, 12.297], [4.78, 9.664, 19.089], [5.058, 5.833, 19.041], [10.498, 6.897, 14.366], [8.882, 7.65, 17.316], [6.769, 5.093, 14.954], [1.138, 9.909, 17.006], [8.447, 1.652, 13.701], [2.24, 2.361, 15.045], [5.061, 0.883, 20.842], [2.274, 9.366, 19.084], [4.613, 4.804, 14.338], [8.981, 4.544, 17.322], [5.594, 10.081, 16.654], [6.358, 0.827, 12.358], [9.022, 7.742, 8.47], [8.386, 8.286, 14.741], [8.584, 3.68, 15.076], [0.616, 5.958, 16.693], [6.72, 6.142, 17.071]]}, "run_times": ["melt and quench of 2 cells with the learned potential PET-MAD, 64 runs (165 atoms): 2,137 to 5,387 s each on 4 vCPUs (AMD EPYC, Intel Xeon).", "r²SCAN relaxation, 121 runs (165 atoms): 129 to 1,321 s each on 16 vCPUs (AMD EPYC, Intel Xeon).", "HSE06 single point, 4 runs (165 atoms): 450 to 978 s each on 16 vCPUs (AMD EPYC, Intel Xeon)."]}